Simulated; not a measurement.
{"formula": "Tl2Sc2PaS6", "space_group": "C2/m", "property": "effective masses", "method": {"name": "r²SCAN+rVV10 without spin–orbit coupling or phonons, as the bare bands' conductivity masses, averaged over each edge's carriers at 300 K", "program": "The DFT code and BoltzTraP2 26.3.1", "known_error": "We have no test on magnets or on bands as narrow as its holes', whose masses depend strongly on the functional, and whose real carriers often hop as small polarons."}, "notes": ["A carrier's mass is the harmonic mean over directions.", "The distance to the next band is the least at one k-point, among the states within 0.1 eV of the edge.", "A density-of-states mass is that of one band with both spins which would hold as many carriers.", "The moments are held in their order, which a real crystal may have lost at 300 K. Another order, even of nearly the same energy, can halve or double a heavy mass.", "In reality an actinide's 5f bands are much changed by spin–orbit coupling and by correlation, which are left out, so the figures for any edge that is made of them are only a rough guide.", "Coordinates of k are in the reciprocal axes of the conventional cell.", "The remaining notes are on the crystal's structure and ground state.", "Few compounds of Pa have been made, so a missing competing phase is likelier than usual.", "A partly filled 5f shell has several states in r²SCAN, and a calculation can end in one that is up to 0.1 eV per atom above the lowest, with another gap and another ranking of the magnetic orders.", "r²SCAN puts the filled 5f levels of protactinium too high and the empty ones too low, so the real gap may be much wider than r²SCAN's.", "The ground state's two gaps alone don't show whether spin–orbit coupling has inverted the bands.", "With spin–orbit coupling a gap in r²SCAN+rVV10 is usually too narrow, unless the bands are inverted, so it needn't be nearer the real one than the gap without.", "r²SCAN+rVV10 can choose the wrong magnetic order, or give one to a crystal that really has none."], "caution": "Some of these results are doubtful; see the notes after them.", "values": {"electron_mass_mₑ": 2.3, "electron_masses_by_direction_mₑ": {"along b": 1.8, "at 7° from a": 2.1, "at 7° from the normal to the ab plane": 3.5}, "electron_density_of_states_mass_mₑ": 2.3, "effective_density_of_conduction_states_at_300_K_per_cm3": 8.9e+19, "conduction_bottom_at": "near k = (0.23, 1, −0.34)", "distance_to_the_next_conduction_band_of_its_spin_eV": 0.03, "distance_to_the_conduction_bottom_of_the_other_spin_eV": 0.08, "hole_mass_mₑ": 24, "hole_masses_by_direction_mₑ": {"along b": 17, "at 7° from a": 22, "at 7° from the normal to the ab plane": 47}, "hole_density_of_states_mass_mₑ": 9.8, "effective_density_of_valence_states_at_300_K_per_cm3": 7.6e+20, "valence_top_at": "zone-boundary point k = (0, 0, 0.5)", "distance_to_the_next_valence_band_of_its_spin_eV": 1.59, "distance_to_the_valence_top_of_the_other_spin_eV": 1.54}, "structure": {"cell": {"a": 6.638, "b": 11.555, "c": 7.799, "beta": 106.33}, "sites": [["Tl", "4g", 0, 0.1646, 0], ["Sc", "4h", 0, 0.3332, 0.5], ["Pa", "2c", 0, 0, 0.5], ["S", "4i", 0.2834, 0, 0.3077], ["S", "8j", 0.2348, 0.1734, 0.6918]], "relaxed_in": "r²SCAN+rVV10", "starting_structure": "a calculated one from the Alexandria database"}, "ground_state": {"method": "r²SCAN+rVV10", "program": "dft", "energy_above_hull_meV_per_atom": 42, "magnetic_order": "ferromagnetic", "kind_of_order_is_decided_in_this_method": false}, "notes_on_the_results": {"notes": ["HSE06 puts the valence top at zone-boundary point k = (0.5, 0.5, −0.5), so the holes' masses may differ from these.", "The gap of these bands, 0.33 eV, is well under HSE06's, 1.68, so their edges may be other states than the real ones, or have other shapes.", "The remaining notes are on the crystal's structure and ground state.", "The ground state's moments on protactinium are the spins alone, without the orbital moments that spin–orbit coupling brings. The real moments on protactinium, and their order, may be quite different, or they may vanish.", "The magnetic order is undecided, since the lowest states are too close to rank with confidence."]}, "run_times": {"this_property": ["r²SCAN+rVV10 single point with band energies, 7 runs (11 atoms, 160 k-points, spin-polarised): from 21 s (bands at 48 k-points) to 59 s (bands at 320 k-points) on 16 vCPUs, summing to 3.6 min.", "BoltzTraP2, band interpolation and Boltzmann transport (11 atoms, 8 bands, 634 irreducible k-points): 28 s on 4 vCPUs (AMD EPYC).", "Together these used 59 vCPU-minutes."]}}